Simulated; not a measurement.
{"material": "Ru(0001) on TaN-ended TaN(11−21) (ε-TaN structure)", "family": "metal films on conducting carbides and nitrides", "design": {"metal": "Ru(0001)", "substrate": "epsilon-TaN(11-21):TaN"}, "interface": "Ru(0001) on TaN-ended TaN(11−21) (ε-TaN structure)", "metal_structure": "hcp", "model": "A clean film on a clean face, at 0 K. It is strained to a common cell with at least six of its atoms to a layer, and never to a smaller one or a multiple of that, even where the two lattices match, so it usually meets the face at many different sites. The work of adhesion is the work to part them, or twice the metal's surface energy if that is less. The contact angle follows from it by the Young–Dupré equation.", "method": "r²SCAN+rVV10 with PAW at 450 eV, in the DFT code. The learned potential PET-MAD searched for the face's reconstruction and the film's placing, and DFT relaxed the lowest that it found, with the ceramic's lower half held and the film's outer layers rigid. There is no dipole correction. Each material's crystal and surface energy, and an insulator's band edges, were calculated once beforehand, and aren't among this design's timed runs.", "check_against_measurements": {"summary": "The work of adhesion was compared with published wetting, mostly read at second hand (Samsonov 1980, Xiao 1996, Nicholas 1998, Frage 2002, and others). Nearly all is of liquid drops, whose works were divided by 0.78, the median ratio of the liquids' measured tensions to the calculated surface energies. Only six pairs on these crystals were scored, too few for a verdict. Changes between Ag, Cu, Co and Ni on TiN were 0.89 J/m² off, against 1.68 for predicting none. The one change of substrate was 2.7 J/m² off, against a single doubtful angle for Co on ZrN, so the least change is supported only for a change of metal. On TiN and TiC, Ag, Cu, Co and Sn came out 0.5 to 1.2 J/m² too high. Pairs that reacted in the laboratory or were disputed were left out, though some are allowed here, such as Co on TiC. The angle was not scored, and the height is unchecked. Those six are all on the rock salt structure. Two that were found later, Cu on Mo₂C and Ag on Ti₂SnC, were missed by 0.1 and 0.2 J/m². The second was calculated to wet fully, so its value is just twice silver's surface energy. The other structures are unchecked, as are films of Sb, Bi and compounds.", "properties": {"work of adhesion": {"bar": "missed, with an error in a change of 1.30 J/m² where at most 0.45 was allowed, on 4 independent changes where 8 were needed", "least_change_taken_as_resolved": "1.5 J/m²"}}}, "known_limit": "The work to part is the strained film's, while the metal's surface energy is the unstrained one. The contact angle, the cap on the work of adhesion and any interface energy therefore mix the two, and may be biased where the strain changes the film's area by over 5%, as it does in this cell. The size of that bias wasn't calculated.", "warnings": ["This face's ending names its highest atoms, or an ionic crystal's highest cation, which needn't make up its whole outer plane."], "caution": "Some of these results are doubtful; see the notes after them.", "work_of_adhesion_J_per_m2": 3.82, "work_to_part_J_per_m2": 3.82, "work_to_part_before_sides_relax_J_per_m2": 4.88, "work_to_part_by_PET_MAD_J_per_m2": 3.03, "given_back_as_sides_relax_J_per_m2": {"film": 0.81, "ceramic": 0.26}, "contact_angle_degrees": 80, "metal_surface_energy_J_per_m2": 3.24, "ceramic_surface_energy_mean_of_both_faces_J_per_m2": 3.29, "first_layer_above_highest_ceramic_atom_angstrom": 2.02, "first_layer_to_nearest_ceramic_atom": {"Ru–Ta": {"least_angstrom": 2.5, "mean_angstrom": 2.72, "film_atoms": 12, "film_atoms_near_the_least": 9, "near_means_within_angstrom": 0.35}, "Ru–N": {"least_angstrom": 2.1, "mean_angstrom": 2.73, "film_atoms": 12, "film_atoms_near_the_least": 6, "near_means_within_angstrom": 0.35}}, "in_the_top_angstrom_of_a_cell_of_the_bare_face": "3 N and 3 Ta", "area_angstrom2": 70.0, "film_principal_strains": [-0.0369, -0.0375], "angle_as_laid_between_film_shortest_in_plane_bond_and_face_shortest_repeat_degrees": 10.9, "k_mesh": [3, 3, 1], "crystals": ["TaN is indexed in P-62m, with a = 5.189 Å, c = 2.904 Å, as DFT relaxed it. It started from the Crystallography Open Database's entry 2106407, which PET-MAD relaxed first."], "structure_relaxed_by_PET_MAD": {"cell_angstrom": [[5.101, 5.886, 0.0], [-6.792, 5.886, 0.0], [0.0, 0.0, 28.632]], "elements": ["Ta", "Ta", "N", "N", "N", "N", "N", "N", "Ta", "Ta", "Ta", "Ta", "Ta", "Ta", "N", "N", "N", "N", "N", "N", "Ta", "Ta", "Ta", "Ta", "Ta", "Ta", "N", "N", "N", "N", "N", "N", "Ta", "Ta", "Ta", "Ta", "Ta", "Ta", "N", "N", "N", "N", "N", "N", "Ta", "Ta", "Ta", "Ta", "Ta", "Ta", "N", "N", "N", "N", "N", "N", "Ta", "Ta", "Ta", "Ta", "Ru", "Ru", "Ru", "Ru", "Ru", "Ru", "Ru", "Ru", "Ru", "Ru", "Ru", "Ru", "Ru", "Ru", "Ru", "Ru", "Ru", "Ru", "Ru", "Ru", "Ru", "Ru", "Ru", "Ru", "Ru", "Ru", "Ru", "Ru", "Ru", "Ru", "Ru", "Ru", "Ru", "Ru", "Ru", "Ru", "Ru", "Ru", "Ru", "Ru", "Ru", "Ru", "Ru", "Ru", "Ru", "Ru", "Ru", "Ru"], "positions_angstrom": [[-2.614, 10.348, 6.257], [-1.768, 4.462, 6.257], [1.261, 1.68, 6.33], [0.416, 7.566, 6.33], [-1.729, 2.735, 5.5], [-2.574, 8.621, 5.5], [-3.124, 5.948, 6.574], [2.823, 5.948, 6.574], [-1.584, 7.543, 6.729], [-0.738, 1.657, 6.729], [0.792, 5.702, 6.825], [-5.154, 5.702, 6.825], [2.24, 2.652, 7.735], [1.394, 8.538, 7.735], [-1.734, 11.696, 8.11], [-0.888, 5.81, 8.11], [-2.775, 7.854, 8.535], [-1.929, 1.968, 8.535], [1.384, 4.321, 8.486], [-4.562, 4.321, 8.486], [-1.524, 9.669, 8.735], [-0.678, 3.783, 8.735], [3.004, 5.746, 8.731], [-2.943, 5.746, 8.731], [0.846, 0.976, 9.685], [0.0, 6.862, 9.685], [3.659, 4.228, 10.146], [-2.291, 4.224, 10.136], [-4.191, 6.246, 10.453], [1.772, 6.244, 10.445], [-0.005, 2.614, 10.466], [-0.855, 8.513, 10.448], [1.58, 4.08, 10.672], [-4.367, 4.095, 10.67], [-2.976, 8.024, 10.673], [-2.112, 2.14, 10.679], [-2.265, 11.112, 11.688], [-1.4, 5.239, 11.636], [-4.525, 8.5, 12.178], [1.438, 8.518, 12.138], [0.374, 4.582, 12.34], [-0.47, 10.463, 12.375], [-2.308, 6.898, 12.328], [3.638, 6.909, 12.387], [0.157, 2.426, 12.63], [-0.682, 8.328, 12.581], [-4.415, 6.38, 12.62], [1.553, 6.392, 12.588], [-3.64, 9.532, 13.736], [-2.819, 3.599, 13.778], [0.765, 0.873, 14.14], [-0.022, 6.841, 13.92], [-1.867, 8.765, 14.32], [-0.962, 2.954, 14.359], [2.151, 5.295, 14.34], [-3.736, 5.336, 14.343], [0.094, 4.753, 14.455], [-0.746, 10.562, 14.521], [-2.121, 6.645, 14.426], [3.787, 6.64, 14.525], [-3.554, 6.244, 16.607], [-4.341, 8.753, 16.592], [-0.144, 3.269, 16.619], [-0.974, 5.794, 16.713], [-1.759, 8.275, 16.498], [-2.631, 10.705, 16.676], [1.622, 5.345, 16.559], [0.853, 7.89, 15.553], [-0.031, 10.081, 16.872], [-6.066, 6.762, 16.391], [3.142, 7.34, 16.842], [-2.664, 3.803, 16.783], [-2.374, 5.325, 18.817], [-3.205, 7.747, 18.679], [-5.747, 8.22, 18.752], [0.203, 4.797, 18.755], [-0.64, 7.289, 18.77], [-1.525, 9.703, 18.862], [-4.067, 10.192, 18.769], [1.844, 6.746, 18.87], [1.068, 9.186, 18.916], [-4.922, 5.808, 18.856], [-2.343, 12.166, 18.796], [-1.498, 2.865, 18.884], [-3.492, 6.275, 21.004], [-4.339, 8.728, 21.004], [-0.096, 3.332, 21.004], [-0.943, 5.785, 21.004], [-1.791, 8.237, 21.004], [-2.639, 10.69, 21.004], [1.605, 5.294, 21.004], [0.757, 7.747, 21.004], [-0.091, 10.199, 21.004], [-6.04, 6.766, 21.004], [3.305, 7.256, 21.004], [-2.644, 3.823, 21.004], [-2.36, 5.294, 23.132], [-3.207, 7.747, 23.132], [-5.756, 8.237, 23.132], [0.189, 4.804, 23.132], [-0.659, 7.256, 23.132], [-1.507, 9.709, 23.132], [-4.055, 10.2, 23.132], [1.889, 6.766, 23.132], [1.041, 9.218, 23.132], [-4.908, 5.785, 23.132], [-2.355, 12.162, 23.132], [-1.512, 2.842, 23.132]]}, "structure_relaxed_by_DFT": {"cell_angstrom": [[5.101, 5.886, 0.0], [-6.792, 5.886, 0.0], [0.0, 0.0, 28.632]], "elements": ["Ta", "Ta", "N", "N", "N", "N", "N", "N", "Ta", "Ta", "Ta", "Ta", "Ta", "Ta", "N", "N", "N", "N", "N", "N", "Ta", "Ta", "Ta", "Ta", "Ta", "Ta", "N", "N", "N", "N", "N", "N", "Ta", "Ta", "Ta", "Ta", "Ta", "Ta", "N", "N", "N", "N", "N", "N", "Ta", "Ta", "Ta", "Ta", "Ta", "Ta", "N", "N", "N", "N", "N", "N", "Ta", "Ta", "Ta", "Ta", "Ru", "Ru", "Ru", "Ru", "Ru", "Ru", "Ru", "Ru", "Ru", "Ru", "Ru", "Ru", "Ru", "Ru", "Ru", "Ru", "Ru", "Ru", "Ru", "Ru", "Ru", "Ru", "Ru", "Ru", "Ru", "Ru", "Ru", "Ru", "Ru", "Ru", "Ru", "Ru", "Ru", "Ru", "Ru", "Ru", "Ru", "Ru", "Ru", "Ru", "Ru", "Ru", "Ru", "Ru", "Ru", "Ru", "Ru", "Ru"], "positions_angstrom": [[-2.614, 10.348, 6.257], [-1.768, 4.462, 6.257], [1.261, 1.68, 6.33], [0.416, 7.566, 6.33], [-1.729, 2.735, 5.5], [-2.574, 8.621, 5.5], [-3.124, 5.948, 6.574], [2.823, 5.948, 6.574], [-1.584, 7.543, 6.729], [-0.738, 1.657, 6.729], [0.792, 5.702, 6.825], [-5.154, 5.702, 6.825], [2.24, 2.652, 7.735], [1.394, 8.538, 7.735], [-1.734, 11.696, 8.11], [-0.888, 5.81, 8.11], [-2.775, 7.854, 8.535], [-1.929, 1.968, 8.535], [1.384, 4.321, 8.486], [-4.562, 4.321, 8.486], [-1.524, 9.669, 8.735], [-0.678, 3.783, 8.735], [3.004, 5.746, 8.731], [-2.943, 5.746, 8.731], [0.846, 0.976, 9.685], [0.0, 6.862, 9.685], [3.65, 4.217, 10.123], [-2.299, 4.212, 10.104], [-4.18, 6.237, 10.454], [1.776, 6.234, 10.446], [-0.014, 2.62, 10.477], [-0.863, 8.517, 10.456], [1.577, 4.078, 10.668], [-4.369, 4.092, 10.658], [-2.979, 8.021, 10.67], [-2.118, 2.131, 10.667], [-2.26, 11.11, 11.66], [-1.405, 5.227, 11.612], [-4.54, 8.478, 12.156], [1.424, 8.49, 12.099], [0.379, 4.585, 12.325], [-0.456, 10.462, 12.363], [-2.297, 6.904, 12.311], [3.637, 6.918, 12.372], [0.15, 2.425, 12.628], [-0.683, 8.328, 12.573], [-4.405, 6.376, 12.616], [1.553, 6.386, 12.578], [-3.632, 9.524, 13.703], [-2.813, 3.608, 13.718], [0.767, 0.874, 14.059], [-0.01, 6.848, 13.884], [-1.841, 8.788, 14.298], [-0.955, 2.968, 14.352], [2.168, 5.307, 14.311], [-3.712, 5.352, 14.322], [0.116, 4.757, 14.451], [-0.724, 10.586, 14.505], [-2.099, 6.67, 14.423], [3.804, 6.648, 14.514], [-3.567, 6.22, 16.571], [-4.369, 8.726, 16.563], [-0.177, 3.251, 16.582], [-0.989, 5.788, 16.734], [-1.793, 8.258, 16.454], [-2.652, 10.698, 16.667], [1.607, 5.32, 16.496], [0.896, 7.958, 15.422], [-0.05, 10.048, 16.846], [-6.076, 6.752, 16.455], [3.056, 7.341, 16.81], [-2.674, 3.813, 16.764], [-2.391, 5.312, 18.817], [-3.254, 7.746, 18.693], [-5.78, 8.221, 18.741], [0.162, 4.794, 18.797], [-0.658, 7.27, 18.796], [-1.543, 9.694, 18.85], [-4.09, 10.169, 18.759], [1.814, 6.745, 18.875], [1.038, 9.178, 18.927], [-4.954, 5.787, 18.834], [-2.39, 12.154, 18.791], [-1.528, 2.843, 18.865], [-3.523, 6.268, 20.971], [-4.371, 8.721, 20.971], [-0.127, 3.325, 20.971], [-0.975, 5.778, 20.971], [-1.822, 8.23, 20.971], [-2.67, 10.683, 20.971], [1.574, 5.287, 20.971], [0.726, 7.74, 20.971], [-0.122, 10.192, 20.971], [-6.071, 6.759, 20.971], [3.274, 7.249, 20.971], [-2.675, 3.816, 20.971], [-2.391, 5.287, 23.099], [-3.239, 7.74, 23.099], [-5.787, 8.23, 23.099], [0.157, 4.797, 23.099], [-0.69, 7.249, 23.099], [-1.538, 9.702, 23.099], [-4.086, 10.192, 23.099], [1.858, 6.759, 23.099], [1.01, 9.211, 23.099], [-4.939, 5.778, 23.099], [-2.386, 12.154, 23.099], [-1.543, 2.835, 23.099]]}, "notes_on_the_results": {"warnings": ["The first layer has been pulled out of shape. For 1 of its 12 Ru, the nearest atom of the film's other layers is 3.71 Å away, against 2.60 Å as it was laid. Parting the film just behind that layer wasn't calculated."]}, "run_times": ["search of a film's placings with PET-MAD (108 atoms): 85 s on 16 vCPUs (Intel Xeon).", "r²SCAN+rVV10 relaxation of a slab, 5 runs (48 to 108 atoms): 90 to 552 s each on 16 vCPUs (AMD EPYC, Intel Xeon)."]}